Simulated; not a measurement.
{"material": "amorphous Si₀.₈Nb₀.₂O₂.₁ on GaN", "family": "amorphous insulators on GaN and silicon carbide", "design": {"channel": "GaN", "host": "Si", "guest": "Nb", "share": 0.2, "nitrogen": 0}, "what": "one cell of amorphous Si₀.₈Nb₀.₂O₂.₁", "formula": "Nb8O84Si32", "method": "Quenched from the melt with the learned potential PET-MAD, which also gave the vibrations, and relaxed with its cell in r²SCAN (our DFT code). The gap with vibrations is from one snapshot, so its difference from the gap at rest is noisy. A gap is at Γ. It passes over one filled level for every 20 anions, and up to as many empty ones that are spread over fewer than ten atoms. The optical permittivity is from r²SCAN in VASP.", "check_against_measurements": {"summary": "Barriers for holes were compared with 18 photoemission values from three groups, mostly of simple oxides on GaN. A change of insulator within one group's values was 0.63 eV off, against 1.03 eV for predicting no change, but among the metal oxides alone it was hardly better than predicting no change. Barriers for electrons failed the same check (1.6 eV off, no better than no change), and oxynitrides, the interface's own dipole and the other properties are unchecked.", "properties": {"barrier for holes": {"bar": "missed, with an error in a change of 0.63 eV, where 0.5 was allowed and predicting no change gives 1.03", "least_change_taken_as_resolved": "0.65 eV"}}, "failed": {"barrier for electrons": "an error in a change of 1.63 eV, against a bar of 0.50 and 1.60 for predicting no change"}}, "known_limit": "Against 12 measured cases on GaN and SiC, ten of this method's conduction edges were within about 0.8 eV, as often high as low. MgO's was about 3 eV too low, and that of an oxide of Al and Ti 1.5 eV too high. So a change in the barrier for electrons between insulators was no better than predicting none.", "caveats": ["By our own rule, a cell is partly crystallised if its cations' strongest Bragg peak is over half a perfect crystal's. Glassy ones have 0.15 to 0.4 of it, and some lie between.", "The hybrid's gaps of these glasses can miss those of real films by about 2 eV either way. Silica's is 9.9 eV against a measured 8.9 (Afanas'ev and Stesmans, 2000), and MgO's barriers on GaN are 2.3 eV for holes and 0.1 for electrons, against a measured 1.2 and 2.8 (Supardan and colleagues, 2019)."], "quench_ps": 13.8, "partly_crystallised": false, "density_g_cm3": 2.617, "optical_permittivity_zz": 2.487, "gap_ev": {"r2scan": 4.069, "hse06": 5.229, "dielectric_dependent_pbe0": 7.503, "dielectric_dependent_pbe0_with_vibrations": 7.409}, "cations": {"Nb": {"anions_around": 5.5, "median_bond_angstrom": 1.938}, "Si": {"anions_around": 4.031, "median_bond_angstrom": 1.621}}, "largest_force_left_ev_angstrom": 0.034, "structure_from_learned_potential": {"lattice_angstrom": [[12.375, 0.0, 0.0], [0.0, 12.375, 0.0], [0.0, 0.0, 12.375]], "sites_fractional": [["O", 0.7112, 0.4346, 0.2361], ["O", 0.9661, 0.7337, 0.422], ["O", 0.0978, 0.5354, 0.1188], ["O", 0.6259, 0.291, 0.0977], ["Si", 0.6564, 0.4325, 0.6926], ["O", 0.3215, 0.8036, 0.0479], ["Si", 0.1814, 0.598, 0.4553], ["O", 0.8604, 0.3203, 0.569], ["Nb", 0.128, 0.6786, 0.789], ["O", 0.4777, 0.7532, 0.4449], ["O", 0.3767, 0.4647, 0.6057], ["O", 0.1406, 0.1453, 0.0054], ["Si", 0.425, 0.4617, 0.728], ["O", 0.7876, 0.9681, 0.6917], ["Si", 0.1082, 0.2775, 0.0161], ["O", 0.4304, 0.2118, 0.7217], ["Si", 0.6195, 0.4135, 0.1461], ["Nb", 0.7649, 0.9869, 0.0191], ["Si", 0.2488, 0.1626, 0.5348], ["Si", 0.4062, 0.809, 0.1496], ["O", 0.938, 0.3791, 0.7565], ["O", 0.8324, 0.4441, 0.4036], ["Si", 0.0232, 0.0748, 0.4601], ["Si", 0.8468, 0.1516, 0.2933], ["O", 0.2365, 0.9729, 0.9448], ["Si", 0.1415, 0.9411, 0.2891], ["O", 0.5474, 0.146, 0.448], ["O", 0.5337, 0.2275, 0.913], ["Nb", 0.5902, 0.6788, 0.794], ["O", 0.1715, 0.5345, 0.8214], ["O", 0.3304, 0.1264, 0.4409], ["Si", 0.5965, 0.1908, 0.0221], ["O", 0.9334, 0.456, 0.2225], ["O", 0.5181, 0.7457, 0.1173], ["O", 0.6976, 0.2867, 0.4353], ["O", 0.2816, 0.0911, 0.6412], ["Si", 0.675, 0.1594, 0.4477], ["Si", 0.3176, 0.4022, 0.5047], ["O", 0.073, 0.972, 0.3993], ["O", 0.7179, 0.8893, 0.9251], ["O", 0.7073, 0.6619, 0.9238], ["O", 0.9512, 0.139, 0.3698], ["Si", 0.8544, 0.2955, 0.6972], ["Si", 0.8338, 0.0725, 0.6282], ["O", 0.3168, 0.0904, 0.1044], ["O", 0.9787, 0.6061, 0.8309], ["O", 0.35, 0.8386, 0.831], ["O", 0.7028, 0.9039, 0.1247], ["O", 0.3382, 0.4081, 0.8133], ["O", 0.7291, 0.6763, 0.1082], ["O", 0.0762, 0.0151, 0.1867], ["Si", 0.2728, 0.8466, 0.935], ["O", 0.5418, 0.7585, 0.9089], ["O", 0.6958, 0.7712, 0.7312], ["O", 0.2716, 0.29, 0.552], ["O", 0.8009, 0.4877, 0.9083], ["O", 0.3457, 0.8615, 0.6062], ["O", 0.2608, 0.6978, 0.7138], ["O", 0.8647, 0.0892, 0.1761], ["O", 0.4415, 0.5786, 0.331], ["O", 0.6534, 0.4953, 0.0505], ["Si", 0.2067, 0.4611, 0.1206], ["Si", 0.4065, 0.4623, 0.2853], ["O", 0.1008, 0.6277, 0.5534], ["O", 0.7342, 0.1169, 0.5559], ["Si", 0.0367, 0.7142, 0.3129], ["O", 0.1187, 0.6157, 0.3418], ["O", 0.7368, 0.1038, 0.3445], ["Nb", 0.6445, 0.7728, 0.0362], ["O", 0.1216, 0.1474, 0.5071], ["O", 0.5369, 0.3937, 0.7192], ["O", 0.8437, 0.8013, 0.5828], ["O", 0.1662, 0.7709, 0.9032], ["O", 0.6913, 0.549, 0.7443], ["O", 0.8859, 0.5667, 0.0545], ["O", 0.4875, 0.0183, 0.614], ["O", 0.1439, 0.3411, 0.9078], ["O", 0.2685, 0.4805, 0.0054], ["Si", 0.8297, 0.4039, 0.2789], ["Si", 0.4298, 0.057, 0.1591], ["Si", 0.7405, 0.8548, 0.6417], ["Si", 0.2624, 0.0925, 0.9887], ["O", 0.8418, 0.2757, 0.261], ["O", 0.8678, 0.1671, 0.7155], ["O", 0.7071, 0.1246, 0.9898], ["Nb", 0.8729, 0.5176, 0.7838], ["Si", 0.7582, 0.5713, 0.0127], ["O", 0.9397, 0.0431, 0.5567], ["Nb", 0.959, 0.7005, 0.5734], ["O", 0.3594, 0.7551, 0.2578], ["O", 0.6421, 0.8743, 0.5573], ["Si", 0.4436, 0.0866, 0.3934], ["O", 0.1654, 0.3345, 0.1179], ["O", 0.5006, 0.4232, 0.2018], ["O", 0.4633, 0.9583, 0.4109], ["Nb", 0.4888, 0.8769, 0.537], ["Si", 0.9709, 0.5584, 0.151], ["O", 0.3904, 0.3868, 0.3938], ["Si", 0.433, 0.1764, 0.8487], ["O", 0.2152, 0.4734, 0.4674], ["O", 0.9616, 0.6705, 0.2164], ["O", 0.4497, 0.1206, 0.2686], ["O", 0.4271, 0.0464, 0.8158], ["O", 0.4886, 0.7587, 0.6901], ["O", 0.2922, 0.4731, 0.2181], ["O", 0.2627, 0.9663, 0.2807], ["Si", 0.2328, 0.4397, 0.8855], ["O", 0.4699, 0.5751, 0.779], ["O", 0.9237, 0.9955, 0.9956], ["O", 0.0985, 0.8185, 0.2669], ["Si", 0.3909, 0.6927, 0.369], ["O", 0.2875, 0.6743, 0.4474], ["O", 0.0364, 0.7598, 0.6975], ["Si", 0.7685, 0.3777, 0.4946], ["Nb", 0.9933, 0.0879, 0.0899], ["O", 0.8854, 0.5843, 0.6322], ["O", 0.4499, 0.93, 0.1627], ["O", 0.524, 0.0996, 0.0777], ["Si", 0.4053, 0.0831, 0.6875], ["O", 0.9854, 0.2419, 0.0498], ["O", 0.6839, 0.4469, 0.5652], ["O", 0.321, 0.186, 0.9183], ["O", 0.7379, 0.3401, 0.7399], ["Si", 0.3598, 0.7857, 0.7114]]}, "structure_after_r2scan": {"lattice_angstrom": [[11.986, -0.254, 0.055], [-0.254, 12.611, 0.15], [0.055, 0.15, 12.542]], "sites_fractional": [["O", 0.7175, 0.4294, 0.2318], ["O", 0.9499, 0.7151, 0.4149], ["O", 0.1056, 0.5393, 0.1078], ["O", 0.6294, 0.2869, 0.0996], ["Si", 0.6502, 0.4363, 0.6848], ["O", 0.3169, 0.8128, 0.0443], ["Si", 0.1767, 0.5897, 0.4486], ["O", 0.8598, 0.3261, 0.5686], ["Nb", 0.1192, 0.6786, 0.7967], ["O", 0.4799, 0.7572, 0.437], ["O", 0.3657, 0.4777, 0.5987], ["O", 0.1453, 0.1475, 0.0136], ["Si", 0.4142, 0.4685, 0.7189], ["O", 0.7812, 0.9703, 0.6914], ["Si", 0.1098, 0.2756, 0.0225], ["O", 0.4551, 0.2037, 0.7216], ["Si", 0.6209, 0.4061, 0.1466], ["Nb", 0.7641, 0.9811, 0.019], ["Si", 0.255, 0.1654, 0.5402], ["Si", 0.4024, 0.808, 0.1455], ["O", 0.9365, 0.3837, 0.7555], ["O", 0.8367, 0.4468, 0.4008], ["Si", 0.0243, 0.0794, 0.4679], ["Si", 0.8516, 0.1572, 0.3024], ["O", 0.2302, 0.976, 0.9399], ["Si", 0.1436, 0.9448, 0.3036], ["O", 0.537, 0.1481, 0.4498], ["O", 0.5502, 0.2212, 0.9134], ["Nb", 0.5904, 0.6786, 0.7908], ["O", 0.1546, 0.5344, 0.8316], ["O", 0.3212, 0.1287, 0.4367], ["Si", 0.6071, 0.1869, 0.0254], ["O", 0.943, 0.4623, 0.2223], ["O", 0.5114, 0.7429, 0.1095], ["O", 0.6919, 0.2914, 0.4389], ["O", 0.2946, 0.0932, 0.6417], ["Si", 0.6686, 0.1653, 0.4533], ["Si", 0.3098, 0.4079, 0.5026], ["O", 0.0756, 0.9788, 0.412], ["O", 0.7205, 0.8868, 0.9225], ["O", 0.7031, 0.6552, 0.9193], ["O", 0.9602, 0.1447, 0.3751], ["Si", 0.8515, 0.3006, 0.6954], ["Si", 0.825, 0.0794, 0.6317], ["O", 0.3174, 0.0767, 0.1021], ["O", 0.9622, 0.6127, 0.8315], ["O", 0.3454, 0.846, 0.8271], ["O", 0.6984, 0.894, 0.1205], ["O", 0.3237, 0.412, 0.802], ["O", 0.7288, 0.6725, 0.1001], ["O", 0.0806, 0.0167, 0.2018], ["Si", 0.2666, 0.8528, 0.9314], ["O", 0.539, 0.754, 0.9037], ["O", 0.7028, 0.7694, 0.7278], ["O", 0.2827, 0.291, 0.5533], ["O", 0.7936, 0.4824, 0.9102], ["O", 0.3401, 0.8524, 0.6034], ["O", 0.2607, 0.6912, 0.7256], ["O", 0.8669, 0.0915, 0.1913], ["O", 0.4588, 0.5859, 0.3149], ["O", 0.6469, 0.4917, 0.052], ["Si", 0.2128, 0.4641, 0.1139], ["Si", 0.4109, 0.4698, 0.2814], ["O", 0.101, 0.6312, 0.5442], ["O", 0.7228, 0.1246, 0.5634], ["Si", 0.0326, 0.711, 0.3113], ["O", 0.1154, 0.6147, 0.3369], ["O", 0.7362, 0.1116, 0.356], ["Nb", 0.643, 0.7658, 0.0287], ["O", 0.122, 0.1504, 0.5228], ["O", 0.5245, 0.3992, 0.7081], ["O", 0.8559, 0.81, 0.5828], ["O", 0.1563, 0.7748, 0.9049], ["O", 0.689, 0.5477, 0.7408], ["O", 0.8867, 0.5639, 0.0514], ["O", 0.4955, 0.0063, 0.6204], ["O", 0.1395, 0.3384, 0.912], ["O", 0.2766, 0.4791, 0.9983], ["Si", 0.8372, 0.4048, 0.2795], ["Si", 0.4311, 0.0486, 0.1614], ["Si", 0.7467, 0.8563, 0.638], ["Si", 0.2644, 0.0905, 0.9877], ["O", 0.8517, 0.2795, 0.269], ["O", 0.8603, 0.174, 0.7158], ["O", 0.7198, 0.1231, 0.9967], ["Nb", 0.8624, 0.514, 0.7835], ["Si", 0.7555, 0.568, 0.0102], ["O", 0.9312, 0.051, 0.5595], ["Nb", 0.9584, 0.698, 0.568], ["O", 0.3536, 0.751, 0.2532], ["O", 0.647, 0.8699, 0.5527], ["Si", 0.4345, 0.0838, 0.3914], ["O", 0.1695, 0.3382, 0.1184], ["O", 0.5007, 0.4142, 0.2056], ["O", 0.4584, 0.9608, 0.4177], ["Nb", 0.4881, 0.8733, 0.5355], ["Si", 0.9772, 0.562, 0.1445], ["O", 0.385, 0.4031, 0.3931], ["Si", 0.4477, 0.1697, 0.8481], ["O", 0.1958, 0.4643, 0.4681], ["O", 0.971, 0.6743, 0.2034], ["O", 0.4515, 0.1137, 0.2671], ["O", 0.4361, 0.0428, 0.8184], ["O", 0.4885, 0.7622, 0.6919], ["O", 0.2965, 0.4829, 0.2119], ["O", 0.2705, 0.9678, 0.2935], ["Si", 0.2254, 0.4419, 0.8842], ["O", 0.466, 0.576, 0.7721], ["O", 0.9271, 0.9905, 0.0129], ["O", 0.0955, 0.8236, 0.2861], ["Si", 0.3985, 0.6895, 0.3597], ["O", 0.2966, 0.6517, 0.4386], ["O", 0.0424, 0.7528, 0.6926], ["Si", 0.7684, 0.3822, 0.4931], ["Nb", 0.9962, 0.0854, 0.1047], ["O", 0.8821, 0.5845, 0.6309], ["O", 0.4538, 0.9248, 0.166], ["O", 0.529, 0.0948, 0.0796], ["Si", 0.42, 0.0785, 0.6899], ["O", 0.9847, 0.2357, 0.0607], ["O", 0.684, 0.452, 0.5602], ["O", 0.3315, 0.1814, 0.9163], ["O", 0.732, 0.3472, 0.7344], ["Si", 0.3564, 0.786, 0.714]]}, "run_times": ["r²SCAN and HSE06 on the channel's crystal in our DFT code (4 atoms): 11 s on 16 vCPUs (Intel Xeon).", "melt, quench and vibrations of the glass with PET-MAD, 6 runs (124 atoms): 2,899 to 3,081 s each on 4 vCPUs (AMD EPYC).", "r²SCAN relaxation of the glass in our DFT code, 6 runs (124 atoms): 140 to 520 s each on 16 vCPUs (AMD EPYC, Intel Xeon).", "levels of the glass in our DFT code, once with HSE06 and twice with dielectric-dependent PBE0, 6 runs (124 atoms): 265 to 949 s each on 16 vCPUs (AMD EPYC, Intel Xeon).", "melt and quench of the insulator on the channel with PET-MAD, 10 runs (301 atoms): 733 to 3,755 s each on 16 vCPUs (AMD EPYC, Intel Xeon).", "r²SCAN relaxation of the stack in our DFT code, 10 runs (391 atoms): 423 to 1,255 s each on 16 vCPUs (AMD EPYC, Intel Xeon)."]}